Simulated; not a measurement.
{"title": "HF breaking the Si–Si back bond of (*Si)₂(*SiH)SiF, on Si(100)-(2×1), with one H on each dimer atom", "sort": "cleavage of a back bond", "process": "chemical etching, by neutral molecules or atoms in a vacuum, with no ions, light or solvent", "equation": "(*Si)₂(*SiH)SiF + HF(g) → (*Si)(*SiH)SiF₂ + *SiH", "notation": "A star marks an atom that is bound to the rest of the solid, a dot a dangling bond, and (g) one molecule or atom in the gas.", "surface": "Si(100)-(2×1), with one H on each dimer atom. On the reacting Si atom, F took the place of H.", "molecules": ["HF, hydrogen fluoride"], "series": [{"series": "A molecule breaks one of a surface atom's bonds (the proton's relay: none; the surface: Si(100)-(2×1), with one H on each dimer atom; the site: 1; the bond: to *Si (a back bond); the atom's end groups: F; the atom's bonds to the solid: 3)", "what_changes": "the etchant", "here": "HF"}, {"series": "A molecule breaks one of a surface atom's bonds (the etchant: HF; the surface: Si(100)-(2×1), with one H on each dimer atom; the site: 1; the bond: to *Si (a back bond); the atom's end groups: F; the atom's bonds to the solid: 3)", "what_changes": "the proton's relay", "here": "none"}, {"series": "A molecule breaks one of a surface atom's bonds (the etchant: HF; the proton's relay: none; the surface: Si(100)-(2×1), with one H on each dimer atom; the site: 1; the atom's end groups: F; the atom's bonds to the solid: 3; the kind of bond: one to the solid)", "what_changes": "the bond", "here": "to *Si (a back bond)"}, {"series": "A molecule breaks one of a surface atom's bonds (the etchant: HF; the proton's relay: none; the surface: Si(100)-(2×1), with one H on each dimer atom; the site: 1; the bond: to *Si (a back bond); the atom's bonds to the solid: 3)", "what_changes": "the atom's end groups", "here": "F"}, {"series": "A molecule breaks one of a surface atom's bonds (the etchant: HF; the proton's relay: none; the surface: Si(100)-(2×1), with one H on each dimer atom; the site: 1; the bond: to *Si (a back bond); the atom's end groups: F; the atom's bonds to the solid: 3)", "what_changes": "the reacting element", "here": "Si"}, {"series": "A molecule breaks one of a surface atom's bonds (the etchant: HF; the proton's relay: none; the surface: Si(100)-(2×1), with one H on each dimer atom; the site: 1; the atom's end groups: F; the atom's bonds to the solid: 3; the kind of bond: one to the solid)", "what_changes": "the atom's replaced neighbours, and where an atom has unlike bonds the one that breaks", "here": "none, bond to *Si (a back bond)"}, {"series": "A molecule breaks one of a surface atom's bonds (the etchant: HF; the proton's relay: none; the surface: Si(100)-(2×1), with one H on each dimer atom; the site: 1; the bond: to *Si (a back bond); the atom's end groups: F; the atom's bonds to the solid: 3)", "what_changes": "the O atoms in its back bonds", "here": "0"}, {"series": "A molecule breaks one of a surface atom's bonds (the etchant: HF; the proton's relay: none; the surface: Si(100)-(2×1), with one H on each dimer atom; the site: 1; the bond: to *Si (a back bond); the atom's end groups: F; the atom's bonds to the solid: 3)", "what_changes": "the dopant", "here": "none"}, {"series": "A molecule breaks one of a surface atom's bonds (the etchant: HF; the proton's relay: none; the surface: Si(100)-(2×1), with one H on each dimer atom; the site: 1; the bond: to *Si (a back bond); the atom's end groups: F; the atom's bonds to the solid: 3)", "what_changes": "the strain, in %", "here": "0"}, {"series": "A molecule breaks one of a surface atom's bonds (the etchant: HF; the proton's relay: none; the atom's end groups: F; the atom's bonds to the solid: 3; the kind of bond: one to the solid)", "what_changes": "the surface and its site, and where an atom has unlike bonds the one that breaks", "here": "Si(100)-(2×1), with one H on each dimer atom; site 1; (*Si)₂(*SiH)SiF; bond to *Si (a back bond)"}, {"series": "A molecule breaks one of a surface atom's bonds (the etchant: HF; the proton's relay: none; the surface: Si(100)-(2×1), with one H on each dimer atom; the site: 1; the atom's end groups at first: F; the kind of bond: one to the solid; the earlier steps' gas: HF)", "what_changes": "the number of earlier steps on that atom, and where an atom has unlike bonds the one that breaks", "here": "0, (*Si)₂(*SiH)SiF, bond to *Si (a back bond)"}, {"series": "A molecule breaks one of a surface atom's bonds (the etchant: HX; the proton's relay: none; the surface: Si(100)-(2×1), with one H on each dimer atom; the site: 1; the bond: to *Si (a back bond); the atom's end groups: X; the atom's bonds to the solid: 3)", "what_changes": "the halogen X", "here": "F"}], "method": {"slab": "The slab was cut from the bulk crystal, with 7 atomic layers and an H-capped back. The lowest 2 layers and their H are held. For this record DFT relaxed all but the 32 held atoms of the slab's 80 (Si₅₆H₂₃F), in a periodic cell of 10.87 by 10.87 Å at 90° (1.18 nm²) that is 25 Å high.", "dft": "Plane-wave PAW DFT, with a cutoff of 570 eV (around which the plane waves fade out), a 2×2 mesh of k-points shifted from Γ by 0.5 and 0.5 of a step, Gaussian smearing of 0.01 eV and a dipole correction. Each gas is one molecule in a box, at the same cutoff. Structures were converged on r²SCAN+rVV10's own forces, to 0.03 eV/Å unless a doubt says otherwise, by our optimiser, in which a learned potential only chooses the next point. Each energy is then a single point with a search for lower electronic states, magnetic ones included. The values in HSE06-D3(BJ), rev-vdW-DF2, RPBE and ωB97M-V are such single points on r²SCAN+rVV10's structures, and not those methods' own minima or saddles. RPBE has no dispersion term, so can put a state that dispersion binds, as it does a large adsorbed molecule, far too high.", "search": "Paths were searched with the potential PET-MAD (PET-MAD-S 1.6, learned from r²SCAN without spin), with D3(BJ) added. From 2 choices of reacting atoms it relaxed 97 poses with the bonds half made, tried to climb from 3 of them to saddles, and drove the bonds from 10 other starts, and found 13 paths, repeats included. 2 of the lowest paths were then tried in DFT. The record gives one that runs downhill from the gas if there is one, and otherwise the lowest, preferring those without side reactions. Each saddle has a negative curvature in DFT, and was followed down on both sides. A lower path, or another reaction altogether, may exist. Any barrier between the gas and the path's start wasn't searched for in DFT. Beside those counts, a second search from 23 new starts, with another learned potential, offered DFT one further path. The lowest product was also sought by a second search, from new starts.", "clusters": "A value “on a cluster” is the slab's in ωB97M-V, plus the named method's less ωB97M-V's on H16F2Si9, which is cut from each structure around the reacting atoms, with H on its 12 cut bonds. A gas is its own cluster. Those runs are the DFT code's, all-electron and scalar-relativistic, with the functionals in x2c-TZVPPall with added diffuse functions, and with no counterpoise correction. CCSD(T) is on restricted Hartree–Fock orbitals, with a frozen core and frozen natural orbitals, in x2c-TZVPPall, and MP2 adds the step to x2c-QZVPPall with diffuse functions, without extrapolating. Whatever the cluster leaves out, such as most of a molecule's binding by dispersion, stays the hybrid's. As a test of the cut, the change from r²SCAN+rVV10 to ωB97M-V in the barrier differs by 0.02 eV between cluster and slab, or 1% of that value.", "zero_point_terms": "They are harmonic, from the vibrations of 12 atoms at and around the reacting bonds, with all the others held.", "warnings": "The optimiser's points go through the program's interface for dynamics, which can warn of a trajectory's energy whenever the search jumps to an unrelated structure. A real change of electronic state at a given structure shows against its single point, and is then listed as a doubt."}, "known_errors": ["Where 17 saddles from the same search were set against experiments, mostly for small molecules on silicon and metals, r²SCAN+rVV10's energy from the gas was off by 0.38 eV on average (70% of their mean size), and too low in 16. Against seven measured activation energies of eliminations from silanes, halodisilanes and germanes in the gas, r²SCAN+rVV10 with zero-point terms was off by 0.18 eV on average (8%), and missed our mark on the changes between like reactions (0.28 eV off, or about 100% of their mean size). On those molecules ωB97M-V (7%) and CCSD(T) (5%) met our marks. The highest step of one atom's removal didn't predict the measured activation energies of eight whole etches of Si and SiO₂, and missed our mark. Three of those, all by halogens or their atoms, had a stage for which no path to a stable product was found, and the other five were off by 0.8 eV on average (about 80%).", "In a random 44 steps with a whole barrier, a harder search from another seed moved that by a mean 0.04 eV (3%), and lowered no highest saddle by over 0.05 eV, but in two it found only a barrier 0.3 or 0.5 eV (5 or 48%) higher. Of eight with a partial or stray path, it lowered one by 1.05 eV (75% of those barriers' mean). Of 11 with no barrier, it gave a saddle in one. ", "Energies are electronic ones, extrapolated to no smearing, with no zero-point, thermal or entropy terms and no spin–orbit coupling. They hold for this slab and coverage, and the slab's size wasn't varied for this case."], "doubts": ["This is the flat monohydride, whereas a wafer that was last cleaned in HF is rougher and richer in H."], "reacting_bonds": {"mechanism_searched": "The reacting Si atom gains F, and the Si atom from which it parts gains H.", "site_and_mechanism": "directly", "bonds_to_form": ["Si49–F81", "Si48–H82"], "bonds_to_break": ["F81–H82", "Si49–Si48"]}, "outcome": "One saddle was found on the path.", "values": [{"quantity": "barrier", "definition": "The energy of the saddle less that of the path's start.", "eV": {"r²SCAN+rVV10": 1.56, "CCSD(T) on a cluster": 1.91, "HSE06-D3(BJ)": 1.72, "rev-vdW-DF2": 1.51, "RPBE": 1.59, "ωB97M-V": 1.79}, "agreement": "The slab's 4 methods with dispersion span 0.28 eV, or 18% of r²SCAN+rVV10's value.", "zero_point_term_to_add_eV": {"r²SCAN+rVV10": -0.14}}, {"quantity": "saddle's energy from the gas", "definition": "The energy of the saddle less that of the reactants apart. It's negative where the saddle lies below the gas's level.", "eV": {"r²SCAN+rVV10": 1.17, "CCSD(T) on a cluster": 1.57, "HSE06-D3(BJ)": 1.39, "rev-vdW-DF2": 1.17, "RPBE": 1.53, "ωB97M-V": 1.41}, "agreement": "The slab's 4 methods with dispersion agree on the sign, and span 0.24 eV, or 21% of r²SCAN+rVV10's value. RPBE, without dispersion, has the same sign as r²SCAN+rVV10.", "zero_point_term_to_add_eV": {"r²SCAN+rVV10": -0.07}}, {"quantity": "reverse barrier", "definition": "The energy of the saddle less that of the path's end.", "eV": {"r²SCAN+rVV10": 2.04, "CCSD(T) on a cluster": 2.36, "HSE06-D3(BJ)": 2.04, "rev-vdW-DF2": 1.9, "RPBE": 1.85, "ωB97M-V": 2.3}, "agreement": "The slab's 4 methods with dispersion span 0.40 eV, or 20% of r²SCAN+rVV10's value.", "zero_point_term_to_add_eV": {"r²SCAN+rVV10": -0.09}}, {"quantity": "adsorption energy", "definition": "The energy of the path's start less that of the reactants apart. It's negative where the gas binds, before it reacts. Only places near the reacting sites were searched.", "eV": {"r²SCAN+rVV10": -0.39, "CCSD(T) on a cluster": -0.34, "HSE06-D3(BJ)": -0.33, "rev-vdW-DF2": -0.34, "RPBE": -0.07, "ωB97M-V": -0.38}, "agreement": "The slab's 4 methods with dispersion agree on the sign, and span 0.06 eV, or 15% of r²SCAN+rVV10's value. RPBE, without dispersion, has the same sign as r²SCAN+rVV10.", "zero_point_term_to_add_eV": {"r²SCAN+rVV10": 0.07}}, {"quantity": "reaction energy", "definition": "The energy of the path's end less that of the reactants apart. It's negative where the step releases energy. The product is the minimum in which this path ends, and may not be the lowest.", "eV": {"r²SCAN+rVV10": -0.87, "CCSD(T) on a cluster": -0.79, "HSE06-D3(BJ)": -0.64, "rev-vdW-DF2": -0.74, "RPBE": -0.33, "ωB97M-V": -0.89}, "agreement": "The slab's 4 methods with dispersion agree on the sign, and span 0.25 eV, or 29% of r²SCAN+rVV10's value. RPBE, without dispersion, has the same sign as r²SCAN+rVV10.", "zero_point_term_to_add_eV": {"r²SCAN+rVV10": 0.02}}], "rate_constants": {"about": "log₁₀ of rates in s⁻¹ over one saddle at one site, by harmonic transition-state theory. Each takes its method's energies, and r²SCAN+rVV10's quantum vibrations of the atoms that the zero-point terms cover, with those under 50 cm⁻¹ raised to that. The spread is that of the methods with dispersion. It isn't the whole error, since tunnelling, other paths, anharmonic motion and the other atoms' entropy are left out. None is given where a barrier is too low for the theory, or from a molecule that the method binds by under 3kT. They haven't been checked against measurements, and aren't rates of growth or etching.", "tables": [{"of": "From the gas over the saddle. It's for a free site and an ideal gas at 1 Torr, and holds while adsorbed molecules mostly desorb again. None is given where they would mostly fill the site.", "rates": [{"celsius": 25, "log10_per_second": {"r²SCAN+rVV10": -15.4, "CCSD(T) on a cluster": -22.1, "HSE06-D3(BJ)": -19.1, "rev-vdW-DF2": -15.3, "RPBE": -21.3, "ωB97M-V": -19.5}, "spread_in_decades": 6.8}, {"celsius": 250, "log10_per_second": {"r²SCAN+rVV10": -7.5, "CCSD(T) on a cluster": -11.3, "HSE06-D3(BJ)": -9.6, "rev-vdW-DF2": -7.4, "RPBE": -10.9, "ωB97M-V": -9.8}, "spread_in_decades": 3.9}, {"celsius": 600, "log10_per_second": {"r²SCAN+rVV10": -3.1, "CCSD(T) on a cluster": -5.4, "HSE06-D3(BJ)": -4.4, "rev-vdW-DF2": -3.1, "RPBE": -5.2, "ωB97M-V": -4.5}, "spread_in_decades": 2.3}]}, {"of": "From the path's start over the saddle. The molecule can desorb instead, so this doesn't rank gases by how readily they react.", "rates": [{"celsius": 25, "log10_per_second": {"r²SCAN+rVV10": -11.7, "CCSD(T) on a cluster": -17.7, "HSE06-D3(BJ)": -14.5, "rev-vdW-DF2": -10.8, "RPBE": null, "ωB97M-V": -15.6}, "spread_in_decades": 6.9}, {"celsius": 250, "log10_per_second": {"r²SCAN+rVV10": -1.4, "CCSD(T) on a cluster": -4.8, "HSE06-D3(BJ)": -3.0, "rev-vdW-DF2": -0.9, "RPBE": null, "ωB97M-V": -3.6}, "spread_in_decades": 3.9}, {"celsius": 600, "log10_per_second": {"r²SCAN+rVV10": 4.1, "CCSD(T) on a cluster": 2.1, "HSE06-D3(BJ)": 3.2, "rev-vdW-DF2": 4.4, "RPBE": null, "ωB97M-V": 2.8}, "spread_in_decades": 2.3}]}, {"of": "Backwards from the path's end over the saddle.", "rates": [{"celsius": 25, "log10_per_second": {"r²SCAN+rVV10": -20.1, "CCSD(T) on a cluster": -25.4, "HSE06-D3(BJ)": -20.0, "rev-vdW-DF2": -17.7, "RPBE": -16.9, "ωB97M-V": -24.5}, "spread_in_decades": 7.7}, {"celsius": 250, "log10_per_second": {"r²SCAN+rVV10": -5.7, "CCSD(T) on a cluster": -8.8, "HSE06-D3(BJ)": -5.7, "rev-vdW-DF2": -4.4, "RPBE": -3.9, "ωB97M-V": -8.3}, "spread_in_decades": 4.4}, {"celsius": 600, "log10_per_second": {"r²SCAN+rVV10": 1.9, "CCSD(T) on a cluster": 0.1, "HSE06-D3(BJ)": 2.0, "rev-vdW-DF2": 2.7, "RPBE": 3.0, "ωB97M-V": 0.4}, "spread_in_decades": 2.6}]}]}, "notes": ["A separate search over sites and conformers found no product of this equation alone that lies more than 0.05 eV below this path's."], "states": {"about": "All of these are r²SCAN+rVV10's, unless a key names another method. An atom's number is its place in the cell, and a bonded neighbour is any atom within about 1.3 times the sum of the covalent radii, which at a saddle can be a mere contact. Energies count from the surface before the step, with any arriving gas far away. An imaginary wavenumber is from DFT's curvature along a direction that the optimiser's model gave, so its size is a lower limit. Stiff vibrations are the harmonic ones above 1300 cm⁻¹, of the atoms around the reacting bonds alone. Bader's charges are left out where their basins were doubtful, and on a slab with covalent bonds between like atoms, where their signs can mislead. Löwdin's are on another scale, and are too positive by the electrons that their orbitals miss, as their mean shows. A slab's gap and edges are those of the whole thin slab at its k-points, surface states and underside included, so they aren't the material's own. Those points omit Γ, so they can overstate even the slab's gap, and serve only to compare states. Where a molecule has no bound empty level, its LUMO is a state of its box. The dipole is the whole cell's, and is positive where its positive end is on top.", "in_order": [{"state": "the surface before the step", "is": "a minimum", "lengths_Å": {"Si49–Si48": 2.35}, "stiff_vibrations_per_cm": [2159, 2165], "bonded_neighbours_Å": {"Si48": "Si36 2.35, Si49 2.35, Si56 2.36, Si33 2.38", "Si49": "F80 1.61, Si48 2.35, Si41 2.35, Si52 2.41"}, "loewdin_charges_e": {"Si48": -0.02, "Si49": 0.7, "mean of all atoms": 0.04}, "gap_eV": {"r²SCAN+rVV10": 1.65, "HSE06-D3(BJ)": 2.08}, "band_edges_from_the_vacuum_eV": {"r²SCAN+rVV10": {"highest_filled": -5.43, "lowest_empty": -3.78}, "HSE06-D3(BJ)": {"highest_filled": -5.68, "lowest_empty": -3.6}}, "dipole_e_Å": -0.09}, {"state": "the arriving gas", "is": "a molecule of HF", "lengths_Å": {"F81–H82": 0.92}, "stiff_vibrations_per_cm": [4095], "bonded_neighbours_Å": {"F81": "H82 0.92", "H82": "F81 0.92"}, "loewdin_charges_e": {"F81": -0.46, "H82": 0.53, "mean of all atoms": 0.04}, "homo_lumo_gap_eV": {"r²SCAN+rVV10": 9.73, "HSE06-D3(BJ)": 10.74}}, {"state": "the path's start", "is": "a minimum", "energy_eV": -0.39, "lengths_Å": {"Si49–F81": 3.48, "Si48–H82": 3.24, "F81–H82": 0.94, "Si49–Si48": 2.35}, "stiff_vibrations_per_cm": [2160, 2176, 3771], "bonded_neighbours_Å": {"Si48": "Si49 2.35, Si36 2.35, Si56 2.36, Si33 2.37", "Si49": "F80 1.65, Si48 2.35, Si41 2.35, Si52 2.41", "F81": "H82 0.94", "H82": "F81 0.94"}, "loewdin_charges_e": {"Si48": -0.01, "Si49": 0.64, "F81": -0.47, "H82": 0.49, "mean of all atoms": 0.04}, "gap_eV": {"r²SCAN+rVV10": 1.64, "HSE06-D3(BJ)": 2.07}, "dipole_e_Å": -0.06}, {"state": "the saddle", "is": "a saddle", "energy_eV": 1.17, "lengths_Å": {"Si49–F81": 1.95, "Si48–H82": 1.84, "F81–H82": 1.12, "Si49–Si48": 2.75}, "angles_deg": {"H82–F81–Si49": 74, "Si48–Si49–F81": 75, "F81–H82–Si48": 165, "Si49–Si48–H82": 45}, "imaginary_wavenumber_per_cm": 740, "stiff_vibrations_per_cm": [1480, 2160, 2166], "bonded_neighbours_Å": {"Si48": "H82 1.84, Si36 2.35, Si56 2.36, Si33 2.39, Si49 2.75", "Si49": "F80 1.62, F81 1.95, Si41 2.34, Si52 2.43, Si48 2.75", "F81": "H82 1.12, Si49 1.95", "H82": "F81 1.12, Si48 1.84"}, "loewdin_charges_e": {"Si48": -0.12, "Si49": 0.92, "F81": -0.41, "H82": 0.32, "mean of all atoms": 0.04}, "gap_eV": {"r²SCAN+rVV10": 1.67, "HSE06-D3(BJ)": 2.1}, "dipole_e_Å": -0.15}, {"state": "the path's end", "is": "a minimum", "energy_eV": -0.87, "lengths_Å": {"Si49–F81": 1.6, "Si48–H82": 1.49, "F81–H82": 2.26, "Si49–Si48": 3.54}, "stiff_vibrations_per_cm": [2153, 2157, 2178], "bonded_neighbours_Å": {"Si48": "H82 1.49, Si36 2.33, Si33 2.35, Si56 2.35", "Si49": "F81 1.60, F80 1.61, Si52 2.39, Si41 2.41", "F81": "Si49 1.60", "H82": "Si48 1.49"}, "loewdin_charges_e": {"Si48": 0.15, "Si49": 1.2, "F81": -0.47, "H82": -0.09, "mean of all atoms": 0.04}, "gap_eV": {"r²SCAN+rVV10": 1.77, "HSE06-D3(BJ)": 2.21}, "dipole_e_Å": -0.18}]}, "structures": {"about": "Positions in Å of the reacting groups and the atoms that hold them, with the vacuum along +z. The minima and saddles are r²SCAN+rVV10's. The slab is periodic in its plane, so two bonded atoms may be printed a cell apart.", "the path's start": "Si33 -0.01 5.44 12.49; Si36 2.73 2.71 12.23; Si41 4.16 6.74 13.72; Si48 1.42 3.99 13.71; Si49 3.24 4.91 14.88; Si52 4.94 3.21 14.94; Si56 0.51 2.20 14.95; F80 2.78 5.32 16.40; F81 0.16 5.52 16.38; H82 1.07 5.48 16.57", "the saddle": "Si33 -0.01 5.41 12.48; Si36 2.75 2.74 12.26; Si41 4.19 6.75 13.70; Si48 1.43 4.00 13.75; Si49 3.50 5.08 15.20; Si52 4.95 3.14 14.95; Si56 0.50 2.19 14.93; F80 4.15 5.44 16.64; F81 1.89 5.83 15.98; H82 1.55 5.21 15.13", "the path's end": "Si33 -0.07 5.44 12.40; Si36 2.73 2.72 12.21; Si41 4.21 6.73 13.87; Si48 1.32 3.96 13.58; Si49 3.97 5.10 15.63; Si52 5.09 3.09 15.01; Si56 0.51 2.23 14.95; F80 5.02 5.60 16.75; F81 2.64 5.02 16.51; H82 2.25 4.89 14.28"}, "run_times": ["r²SCAN+rVV10 relaxation, with the learned potential PET-MAD choosing the steps, 7 runs (80 to 82 atoms): 25 to 129 s each on 16 vCPUs (AMD EPYC, Intel Xeon).", "r²SCAN+rVV10 single point, with a search for lower electronic states, 10 runs (80 to 82 atoms): 44 to 115 s each on 16 vCPUs (AMD EPYC, Intel Xeon).", "search for the step's paths with the learned potential PET-MAD and D3(BJ) (82 atoms): 693 s on 16 vCPUs (AMD EPYC).", "starts for a second search with the learned potential PET-MAD and D3(BJ) (82 atoms): 240 s on 8 vCPUs (AMD EPYC).", "searches for saddles and their ends with a learned potential, and not DFT (82 atoms): 33 s on one shared H100.", "single points on a second search's paths with the learned potential PET-MAD and D3(BJ) (82 atoms): 42 s on 4 vCPUs (AMD EPYC).", "r²SCAN+rVV10 relaxation of a molecule in the DFT code, with the learned potential PET-MAD choosing the steps (2 atoms): 11 s on 8 vCPUs (AMD EPYC).", "r²SCAN+rVV10 single point of a molecule in the DFT code, with a search for lower electronic states (2 atoms): 17 s on 8 vCPUs (AMD EPYC).", "r²SCAN+rVV10 search for saddles and their ends in the DFT code, with the learned potential PET-MAD choosing the steps (82 atoms): 503 s on 16 vCPUs (AMD EPYC).", "search for the lowest product with the learned potential PET-MAD and D3(BJ) (82 atoms): 150 s on 16 vCPUs (AMD EPYC).", "first guesses at the step's saddles with the learned potential PET-MAD and D3(BJ) (82 atoms): 177 s on 16 vCPUs (Intel Xeon).", "relaxations with a learned potential, and not DFT (82 atoms): 23 s on one shared H100.", "checks of the proposed structures with the learned potential PET-MAD and D3(BJ) (82 atoms): 15 s on 8 vCPUs (AMD EPYC).", "rev-vdW-DF2 single point of a molecule in the DFT code, with a search for lower electronic states (2 atoms): 9 s on 8 vCPUs (AMD EPYC).", "RPBE single point of a molecule in the DFT code, with a search for lower electronic states (2 atoms): 6 s on 8 vCPUs (AMD EPYC).", "HSE06-D3(BJ) single point of a molecule in the DFT code, with a search for lower electronic states (2 atoms): 12 s on 8 vCPUs (AMD EPYC).", "ωB97M-V single point of a molecule in the DFT code, with a search for lower electronic states (2 atoms): 30 s on 8 vCPUs (AMD EPYC).", "rev-vdW-DF2 single point, with a search for lower electronic states (80 atoms): 32 s on 16 vCPUs (AMD EPYC).", "RPBE single point, with a search for lower electronic states (80 atoms): 26 s on 16 vCPUs (AMD EPYC).", "HSE06-D3(BJ) single point, with a search for lower electronic states (80 atoms): 17 s on one H200.", "ωB97M-V single point, with a search for lower electronic states (80 atoms): 32 s on one H200.", "rev-vdW-DF2 single points on 3 structures in the DFT code, with a search for lower electronic states (82 atoms): 198 s on 16 vCPUs (AMD EPYC).", "RPBE single points on 3 structures in the DFT code, with a search for lower electronic states (82 atoms): 131 s on 16 vCPUs (AMD EPYC).", "HSE06-D3(BJ) single points on 3 structures in the DFT code, with a search for lower electronic states (82 atoms): 39 s on one H200.", "ωB97M-V single points on 3 structures in the DFT code, with a search for lower electronic states (82 atoms): 93 s on one H200.", "r²SCAN+rVV10 force constants by finite differences in the DFT code, 4 runs (80 to 82 atoms): 434 to 614 s each on 16 vCPUs (AMD EPYC).", "r²SCAN+rVV10 force constants by finite differences in the DFT code (2 atoms): 25 s on 8 vCPUs (AMD EPYC).", "single points of a molecule or a capped cluster in HSE06-D3(BJ), ωB97M-V, r²SCAN+rVV10, in a triple-zeta basis, in the DFT code, 5 runs (2 to 27 atoms): 3 to 51 s each on 8 vCPUs (AMD EPYC).", "CCSD(T) of a molecule or a capped cluster in a triple-zeta basis, with MP2 in a quadruple-zeta one, in the DFT code, 4 runs (25 to 27 atoms): 132 to 220 s each on 32 vCPUs (AMD EPYC, Intel Xeon).", "CCSD(T) of a molecule or a capped cluster in a triple-zeta basis, with MP2 in a quadruple-zeta one, in the DFT code (2 atoms): 4 s on 8 vCPUs (AMD EPYC)."]}